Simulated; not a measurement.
{"formula": "SrPbCdO2Br2", "space_group": "Cm", "property": "phonon spectrum", "method": {"name": "harmonic phonons by finite displacements in r²SCAN", "program": "The DFT code for the forces and phonopy 4.13 for the interpolation, with our own scripts for the force constants and sums", "known_error": "In our tests of r²SCAN on insulators without moments, the highest optical frequency at Γ, without any longitudinal shift, was typically 1.3% from the measured one (91 crystals) and the entropy at 298 K 1.2% (62), with nine in ten within about 6 and 4%, but one soft polar mode was 30% too low."}, "notes": ["The force constants are from frozen waves at 6 distinct wavevectors, on a superlattice that is at least 7 Å across.", "The LO–TO splitting is from Born charges and ε∞ found by perturbation theory with r²SCAN.", "The optical frequencies at Γ are without the shift of the longitudinal modes.", "On a superlattice under 10 Å across the displacements may be off by 5% or more, since it has few of the long waves on which they rest.", "The sums over the modes are given whether or not the crystal survives to each temperature, and leave out anharmonicity and thermal expansion.", "An instability between the calculated wavevectors could be missed, as could a weak one to a uniform strain.", "The Debye temperature is that of a Debye spectrum with the same mean frequency, and can lie far from the usual one, which rests on the sound waves.", "The dispersion's lines are in the reciprocal axes of the conventional cell, and run from Γ up to the wave that doubles the primitive cell. A point with * is interpolated, which is least sure for the lowest branches, and can make a real mode imaginary. At ζ = 0 the longitudinal modes have their shift for that direction. On a superlattice under 10 Å across, a low mode with * can be off by half or more, as one was in our test of HfVGe.", "Wavevectors q are in the reciprocal axes of the conventional cell.", "The vibrations are calculated without spin–orbit coupling, which can shift them with such heavy atoms.", "The remaining notes are on the crystal's structure and ground state.", "The gap in r²SCAN is typically 20 to 30% too narrow, by our tests.", "With spin–orbit coupling a gap in r²SCAN is usually too narrow, so it needn't be nearer the real one than the gap without."], "values": {"has_imaginary_modes": false, "highest_frequency_cm-1": 558, "optical_frequencies_at_gamma_cm-1": [59, 65, 69, 75, 78, 84, 84, 94, 99, 108, 152, 170, 272, 310, 326, 384, 497, 512], "highest_longitudinal_frequency_at_gamma_cm-1": 558, "frequencies_at_zone_boundary_cm-1": {"q = (0, 0, 1/2)": [27, 30, 53, 57, 59, 65, 70, 81, 84, 84, 97, 97, 118, 161, 174, 273, 312, 326, 428, 505, 520], "q = (1, 0, 1/2)": [37, 38, 47, 49, 66, 70, 74, 84, 88, 92, 97, 106, 117, 134, 177, 268, 314, 329, 390, 496, 555], "q = (1, 0, 0)": [38, 38, 50, 54, 65, 69, 76, 85, 85, 95, 96, 102, 118, 139, 178, 268, 315, 330, 381, 502, 550], "q = (1/2, 1/2, 0)": [45, 57, 64, 72, 76, 79, 84, 86, 92, 97, 106, 110, 126, 151, 182, 277, 311, 366, 378, 472, 512], "q = (1/2, 1/2, 1/2)": [45, 51, 64, 69, 75, 82, 83, 86, 95, 99, 105, 108, 125, 153, 182, 278, 311, 367, 379, 469, 513]}, "dispersion_cm-1": {"(ζ, 0, 0)": {"ζ = 0": [0, 0, 0, 59, 65, 75, 78, 83, 84, 85, 99, 102, 112, 152, 177, 272, 311, 326, 385, 499, 557], "ζ = 1/4*": [12, 14, 25, 59, 65, 69, 77, 84, 84, 87, 98, 101, 116, 150, 177, 271, 311, 327, 384, 500, 555], "ζ = 1/2*": [24, 27, 45, 57, 64, 65, 73, 84, 85, 89, 97, 101, 123, 143, 177, 270, 312, 328, 383, 503, 551], "ζ = 3/4*": [34, 35, 50, 55, 65, 68, 73, 85, 85, 92, 96, 101, 123, 138, 178, 269, 314, 329, 382, 503, 550], "ζ = 1": [38, 38, 50, 54, 65, 69, 76, 85, 85, 95, 96, 102, 118, 139, 178, 268, 315, 330, 381, 502, 550]}, "(0, ζ, 0)": {"ζ = 0": [0, 0, 0, 60, 69, 71, 75, 78, 84, 94, 94, 108, 112, 152, 170, 310, 318, 384, 393, 497, 512], "ζ = 1/4*": [33, 39, 54, 64, 72, 75, 78, 86, 88, 89, 101, 112, 130, 148, 166, 292, 319, 379, 390, 487, 505], "ζ = 1/2*": [50, 55, 63, 69, 72, 81, 84, 86, 96, 97, 106, 114, 121, 153, 181, 278, 310, 370, 375, 471, 513], "ζ = 3/4*": [39, 56, 58, 66, 72, 73, 82, 86, 93, 97, 103, 114, 123, 138, 173, 290, 301, 351, 380, 479, 536], "ζ = 1": [38, 38, 50, 54, 65, 69, 76, 85, 85, 95, 96, 102, 118, 139, 178, 268, 315, 330, 381, 502, 550]}, "(0, 0, ζ)": {"ζ = 0": [0, 0, 0, 59, 65, 69, 75, 78, 84, 86, 99, 102, 126, 158, 172, 272, 312, 326, 432, 497, 520], "ζ = 1/8*": [10, 11, 18, 59, 65, 67, 76, 78, 84, 85, 99, 102, 125, 159, 172, 272, 312, 326, 431, 499, 520], "ζ = 1/4*": [18, 20, 35, 58, 64, 65, 74, 80, 83, 84, 98, 101, 122, 160, 173, 272, 312, 326, 430, 501, 520], "ζ = 3/8*": [24, 27, 48, 58, 60, 65, 71, 80, 84, 84, 97, 99, 119, 161, 173, 273, 312, 326, 428, 504, 520], "ζ = 1/2": [27, 30, 53, 57, 59, 65, 70, 81, 84, 84, 97, 97, 118, 161, 174, 273, 312, 326, 428, 505, 520]}}, "density_of_states": {"bin_width_cm-1": 40, "percent_of_modes": [4, 27, 26, 9, 5, 0, 2, 8, 2, 6, 1, 2, 5, 3]}, "mean_frequency_cm-1": 176, "mean_frequency_by_element_cm-1": {"Sr": 122, "Pb": 84, "Cd": 112, "O": 372, "Br": 84}, "debye_temperature_of_the_mean_frequency_K": 337, "widest_gap_cm-1": 84, "branch_groups": [{"branches": 15, "range_cm-1": [0, 184], "kinetic_energy_percent": {"Br": 40, "Pb": 20, "Sr": 19, "Cd": 19}}, {"branches": 4, "range_cm-1": [268, 441], "kinetic_energy_percent": {"O": 95}}, {"branches": 2, "range_cm-1": [469, 558], "kinetic_energy_percent": {"O": 93}}], "zero_point_energy_meV_per_atom": 32.7, "vibrational_free_energy_meV_per_atom": {"50 K": 31, "100 K": 25, "200 K": 1, "298 K": -34, "600 K": -182, "1000 K": -437}, "vibrational_entropy_J_per_K_mol_atoms": {"50 K": 6.9, "100 K": 16.4, "200 K": 29.4, "298 K": 38.2, "600 K": 54.8, "1000 K": 67.3}, "isochoric_heat_capacity_J_per_K_mol_atoms": {"50 K": 10.7, "100 K": 16.4, "200 K": 21.0, "298 K": 22.8, "600 K": 24.3, "1000 K": 24.7}, "isochoric_specific_heat_at_298_K_J_per_g_K": 0.267, "mean_on_site_force_constant_N_per_m": {"Sr": 95, "Pb": 123, "Cd": 151, "O": 142, "Br": 37}, "rms_displacement_along_one_axis_at_298_K_Å": {"Sr": 0.115, "Pb": 0.108, "Cd": 0.129, "O": 0.11, "Br": 0.134}, "rms_displacement_along_one_axis_at_0_K_Å": {"Sr": 0.045, "Pb": 0.036, "Cd": 0.045, "O": 0.06, "Br": 0.052}, "rms_displacement_by_axis_at_298_K_Å": {"Sr": {"a": 0.131, "b": 0.099, "c": 0.113}, "Pb": {"a": 0.111, "b": 0.106, "c": 0.103}, "Cd": {"a": 0.092, "b": 0.131, "c": 0.14}, "O": {"a": 0.098, "b": 0.106, "c": 0.112}, "Br": {"a": 0.143, "b": 0.126, "c": 0.127}}}, "structure": {"cell": {"a": 12.333, "b": 3.977, "c": 7.839, "beta": 122.19}, "sites": [["Sr", "2a", 0, 0, 0], ["Pb", "2a", 0.3858, 0, 0.5397], ["Cd", "2a", 0.1883, 0, 0.7487], ["O", "2a", 0.0013, 0, 0.6858], ["O", "2a", 0.3778, 0, 0.8226], ["Br", "2a", 0.6084, 0, 0.3999], ["Br", "2a", 0.7472, 0, 0.0646]], "relaxed_in": "r²SCAN", "starting_structure": "a calculated one from the Open Quantum Materials Database"}, "ground_state": {"method": "r²SCAN", "program": "dft", "energy_above_hull_meV_per_atom": 0, "magnetic_order": "none"}, "notes_on_the_results": {"notes": ["The zone's boundary is listed only where a wave doubles the cell. The softest mode there has 45% of its kinetic energy on Pb, 21% on Cd, 16% on Sr and 12% on Br, and moves the atoms mostly along a."]}, "run_times": {"this_property": ["r²SCAN single point, 113 runs: from 20 s (7 atoms, 128 k-points) to 72 s (14 atoms, 64 k-points) on 4 vCPUs (Intel Xeon), summing to 78 min.", "r²SCAN DFPT permittivity and Born charges with their ground state (7 atoms, 60 k-points, further k-points of its own for the field's response): 10 s on 16 vCPUs (Intel Xeon).", "phonopy, phonon spectrum and thermal properties from given force constants (7 atoms): 3 s on 4 vCPUs (Intel Xeon).", "phonopy, phonon density of states from given force constants (7 atoms): 3 s on 4 vCPUs (Intel Xeon).", "phonopy, phonon dispersion from given force constants (7 atoms): 2 s on 4 vCPUs (Intel Xeon).", "Together these used 5.2 vCPU-hours."]}}